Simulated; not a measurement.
{"formula": "Rb3PbCl5", "space_group": "Pnma", "property": "orbital make-up of the electronic states", "method": {"name": "r²SCAN+rVV10, with Löwdin's projections of the states", "program": "our DFT code", "known_error": "In our tests on 61 crystals, our DFT code and VASP agreed within 0.05 eV on a centre and 1 point on a share nine times in ten, but another choice of orbitals often changes a share by 10 to 60% of itself, and typically moves a centre by 0.1 eV, or by 0.3 for an early metal's d and 0.7 for a metal's p."}, "notes": ["Our DFT code projects the states on free atoms' orbitals, made orthogonal by Löwdin's method, and our own script averages over energy, so counts and shares are approximate.", "A shell's centre is the mean energy of the middle 80% of its filled states, over all its element's atoms, and its marks are the means around their 10% and 90% points. Its count includes its share of the bonds, so a formally empty shell has one too.", "Energies are from the valence-band top, and states are counted down to −17 eV. A shell may have gaps between its marks, so its centre is a mean and needn't be a level. Weight in a distant band can pull a mark far out, and the centre too.", "The shares of the highest filled and the lowest empty state are means over any states that are degenerate with them. Those within 0.3 eV can differ, since a flatter band nearby can outweigh that state.", "The rest of the states lies in shells that aren't named, such as most elements' outer s, or in no orbital, as between the atoms. Most metals' empty p shells aren't projected on, so their neighbours' counts and shares take in part of that weight.", "These states are calculated without spin–orbit coupling, which would split Pb 6p and Rb 4p.", "The remaining notes are on the crystal's structure and ground state.", "Without spin–orbit coupling, the gap in r²SCAN+rVV10 of a halide of Tl or Pb is typically about 10% too narrow.", "With spin–orbit coupling a gap in r²SCAN+rVV10 is usually too narrow, so it needn't be nearer the real one than the gap without."], "caution": "The crystal's structure or ground state is in some doubt; see the notes after the results.", "values": {"filled_shells": {"Rb 4p": {"electrons_per_atom": 6.0, "centre_eV": -8.69, "lower_mark_eV": -8.8, "upper_mark_eV": -8.6}, "Pb 6s": {"electrons_per_atom": 1.9, "centre_eV": -5.62, "lower_mark_eV": -7.0, "upper_mark_eV": -0.2}, "Pb 6p": {"electrons_per_atom": 1.3, "centre_eV": null, "lower_mark_eV": null, "upper_mark_eV": -1.4}, "Cl 3p": {"electrons_per_atom": 5.7, "centre_eV": -1.1, "lower_mark_eV": -2.2, "upper_mark_eV": -0.5}}, "shares_within_0.3_eV_of_the_valence_band_top_percent": {"Cl 3p": 80, "Pb 6s": 16, "Pb 6p": 2, "the rest": 2}, "shares_within_0.3_eV_of_the_conduction_band_bottom_percent": {"Pb 6p": 67, "Cl 3p": 15, "Pb 6s": 1, "the rest": 17}, "shares_of_the_highest_filled_state_percent": {"Cl 3p": 81, "Pb 6s": 15, "Pb 6p": 3, "the rest": 1}, "shares_of_the_lowest_empty_state_percent": {"Pb 6p": 63, "Cl 3p": 14, "Pb 6s": 1, "the rest": 22}}, "structure": {"cell": {"a": 8.517, "b": 15.721, "c": 8.269}, "sites": [["Rb", "4c", 0.0817, 0.25, 0.1392], ["Rb", "8d", 0.2397, 0.0466, 0.4695], ["Pb", "4c", 0.425, 0.25, 0.8552], ["Cl", "4c", 0.2256, 0.25, 0.521], ["Cl", "8d", 0.0549, 0.1152, 0.8228], ["Cl", "8d", 0.1089, 0.6238, 0.6301]], "relaxed_in": "r²SCAN+rVV10", "starting_structure": "a measured one from the Crystallography Open Database"}, "ground_state": {"method": "r²SCAN+rVV10", "program": "our DFT code", "energy_above_hull_meV_per_atom": 0, "magnetic_order": "none"}, "notes_on_the_results": {"notes": ["Part of Pb 6p lies far down, among the s bands, which pull its lower mark down to −13.5 eV, and can pull its centre too, which comes out at −3.64 eV, so neither is given as a value.", "The highest energy at which Rb 4p holds most of the states is −8.52 eV, and the next band begins 2.10 eV above that.", "The remaining notes are on the crystal's structure and ground state.", "The ground state's band edges weren't searched for again with spin–orbit coupling, so its gap with that may be too wide."]}, "run_times": {"this_property": ["Our DFT code, r²SCAN+rVV10 single point with density of states (36 atoms, 3×3×3 k-mesh, 196-point k-mesh for the density of states): 88 s on 16 vCPUs (AMD EPYC)."]}}